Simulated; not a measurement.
{"formula": "Li3PrSb2", "space_group": "P-3m1", "property": "Mössbauer parameters", "of": {"nucleus": "121Sb"}, "method": {"name": "r²SCAN", "program": "our DFT code", "known_error": "In our tests its isomer shifts missed 16 measured ones by 0.5 mm/s on average, and its quadrupole couplings missed 83 measured ones of various elements, three of them Sb's, by 10% in the median."}, "notes": ["The parameters are for atoms at rest. Velocities are for the γ ray of 37.13 keV. The coupling is eQVzz, for the ground level's tabulated quadrupole moment Q of −543 mb (Stone, IAEA, INDC(NDS)-0833, 2021).", "The isomer shift is against InSb, from the density at the nucleus by a straight line that is fitted to the measured shifts of 16 sites. In our tests that line put InSb itself at +0.47 mm/s, and not at zero. How well it ranks similar crystals hasn't been tested. Any hyperfine field from the 4f moments of Pr is left out.", "Spin–orbit coupling is left out, which can move the gradients at and beside Sb. In our tests it moved some heavy elements' by next to nothing, and Bi's in Bi₂Se₃ by over half.", "The remaining notes are on the crystal's structure and ground state.", "Pr is calculated as trivalent, with its 4f electrons held in the core, so their moment and levels are left out. Its PAW file is pslibrary's, regenerated with an added f projector that was set by agreement with VASP.", "The ground state's values with spin–orbit coupling are our DFT code's without it, plus the changes that VASP finds in r²SCAN, since our DFT code can't add it with our PAW files that hold 4f electrons in the core."], "caution": "The crystal's structure or ground state is in some doubt; see the notes after the results.", "structure": {"cell": {"a": 4.608, "c": 7.397}, "sites": [["Li", "1a", 0, 0, 0], ["Li", "2d", "1/3", "2/3", 0.1442], ["Pr", "1b", 0, 0, 0.5], ["Sb", "2d", "1/3", "2/3", 0.7574]], "relaxed_in": "r²SCAN", "starting_structure": "a calculated one from the Materials Project"}, "values": {"sites": {"Sb": {"isomer_shift_mm_per_s": 1.56, "quadrupole_coupling_mm_per_s": -0.43, "Vzz_1e21_V_per_m2": 0.99, "asymmetry": 0, "Vzz_axis": "along c (towards a neighbouring Li)"}}}, "ground_state": {"method": "r²SCAN", "program": "our DFT code", "energy_above_hull_meV_per_atom": 0, "magnetic_order_without_4f_moments": "none"}, "notes_on_the_results": {"notes": ["By Löwdin's projections, Sb's valence shell holds 1.60 s and 4.43 p electrons, of which the p orbital along the axis of Vzz holds 1.48 electrons, and the two across it 1.48 each on average. These counts move charge from anions to cations, so they compare only between sites with like neighbours, and to about 0.03 electron. In our tests an imbalance of under 0.2 electron followed the gradient poorly. In a few test crystals an s electron was worth about −19 mm/s of shift, and a p electron +1.", "The remaining notes are on the crystal's structure and ground state.", "The ground state's bands, in r²SCAN, touch or overlap only slightly, and that functional can close a real gap."]}, "run_times": {"this_property": ["Our DFT code, r²SCAN single point with electric field gradients (6 atoms, 3,564 k-points): 11 s on 16 vCPUs (AMD EPYC).", "Our DFT code, r²SCAN single point with electric field gradients (6 atoms, 1,728 k-points): 16 s on 4 vCPUs (AMD EPYC).", "Our DFT code, r²SCAN single point (6 atoms, 847 k-points): 12 s on 4 vCPUs (AMD EPYC).", "Together these used 4.8 vCPU-minutes."]}}